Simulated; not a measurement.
{"formula": "LiInSn", "space_group": "F-43m", "property": "relaxed structure and formation energy", "method": {"name": "r²SCAN", "program": "dft", "known_error": "On alloys and other crystals with few anions or none in our tests, it missed measured formation enthalpies by 0.05 eV per atom and volumes by 1.5% on average. Its competing phases and elements may have used one too. Put on one zero, their energies agreed within 0.13 meV per atom in nine of ten, but about one magnetic run in fifty ended in another state."}, "notes": ["A learned potential took the relaxation's first steps, and DFT finished it. No distortion of lower symmetry was looked for, except any that an order of spins or orbitals brings, so the crystal may be unstable against one.", "The values with spin–orbit coupling rest on a further run, with no atom moved. All the others leave it out.", "The hull is built from a list of measured and predicted phases of these elements, in the same method. Most of those were relaxed by a learned potential and then loosely by DFT, which in a few left the potential's cell as it was.", "The formation energy is relative to bcc Li, tetragonal In and grey Sn.", "A real form can lie above another if it is made at high pressure or temperature. DFT can also misrank two forms, as r²SCAN puts rutile above anatase, and hcp Co above bcc.", "r²SCAN puts grey tin, the reference for Sn, about 0.1 eV per atom too far below white tin, the metal (against the real difference in Mehl et al., arXiv:2010.07168). So a metal's formation energy can be about 0.1 eV too high for each Sn atom, as our fit to measured intermetallics also finds, with a wide scatter. That changes its energy above the hull only where elemental Sn is a competing phase."], "caution": "Some of these results are doubtful; see the notes after them.", "structure": {"cell": {"a": 6.713}, "sites": [["Li", "4a", 0, 0, 0], ["In", "4c", 0.25, 0.25, 0.25], ["Sn", "4b", 0.5, 0.5, 0.5]], "relaxed_in": "r²SCAN", "before_relaxation": {"source": "a measured one from the Crystallography Open Database", "space_group": "F-43m", "cell": {"a": 6.676}, "sites": [["Li", "4a", 0, 0, 0], ["In", "4c", 0.25, 0.25, 0.25], ["Sn", "4b", 0.5, 0.5, 0.5]]}}, "values": {"formation_energy_eV_per_atom": -0.266, "energy_above_hull_meV_per_atom": 36, "cohesive_energy_eV_per_atom": 2.68, "band_gap_eV": 0.0, "states_at_fermi_level_per_eV_per_atom": 0.04, "unenhanced_sommerfeld_coefficient_mJ_per_K2_per_mol_of_atoms": 0.09, "density_g_per_cm3": 5.28, "volume_Å3_per_atom": 25.21, "magnetic_order": "none", "formation_energy_with_spin_orbit_eV_per_atom": -0.27, "band_gap_with_spin_orbit_eV": 0.0, "states_at_fermi_level_with_spin_orbit_per_eV_per_atom": 0.05, "dimensions_of_bonding": 3, "is_polar": false, "nearest_neighbours_Å": {"In–Sn": 2.91, "Li–In": 2.91}, "neighbours": {"Li": "4 In at 2.91 Å and 6 Sn at 3.36 Å", "In": "4 Li at 2.91 Å and 4 Sn at 2.91 Å", "Sn": "4 In at 2.91 Å and 6 Li at 3.36 Å"}, "lowest_mixture_of_other_formulas": [{"formula": "Li5In6", "space_group": "P-1", "share_of_atoms": 0.611, "formation_energy_eV_per_atom": -0.364, "structure_is_from": "our own calculations"}, {"formula": "Sn", "share_of_atoms": 0.278}, {"formula": "LiSn", "space_group": "I4_1/amd", "share_of_atoms": 0.111, "formation_energy_eV_per_atom": -0.329, "structure_is_from": "the Materials Project"}], "energy_above_that_mixture_meV_per_atom": -7}, "measured": ["Measured at an unlisted temperature: a = 6.676 Å (Zeitschrift für Naturforschung B 24, 1189, 1969; COD 7222930). The relaxed volume is 1.7% larger.", "Measured: volume 24.80 Å³/atom (diffraction)."], "notes_on_the_results": {"notes": ["The states at the Fermi level are averaged over about 0.1 eV. Its bands overlap so little that this average may be what gives it most of them, so they and the Sommerfeld coefficient are only rough.", "The crystal lies 36 meV per atom above another structure of this formula, one from the Materials Project in space group F-43m too but with its atoms arranged differently. That structure has a formation energy of −0.302 eV per atom and 25.5 Å³ per atom, and is listed with 3 atoms in its primitive cell. On its own mesh of k-points, that structure's gap is zero in r²SCAN.", "The relaxed crystal is itself among the listed phases, one from the Materials Project, and the Materials Project or the COD lists a sample in its space group.", "No moments survive from a start with parallel spins.", "It has no gap, as the valence and conduction bands overlap, by at least 0.18 eV.", "With spin–orbit coupling it has no gap, as the valence and conduction bands overlap by at least 0.36 eV. Without it there is none, as they overlap by at least 0.18 eV. The two overlaps come from different k-points, so a change in them needn't all be the coupling's.", "Its bands, in r²SCAN, touch or overlap only slightly, and that functional can close a real gap."]}, "run_times": {"relaxation_and_ground_state": ["r²SCAN single point, 3 runs (3 atoms): from 5 s (432 k-points, light settings) to 6 s (432 k-points, spin-polarised, light settings) on 4 vCPUs, summing to 17 s.", "r²SCAN relaxation, 2 runs (3 atoms, 4 steps): 8 s (8×8×8 k-mesh) and 14 s (14×14×14 k-mesh) on 4 vCPUs.", "r²SCAN single point with band energies, 3 runs (3 atoms, 9×9×9 k-mesh): from 6 s (bands at 12 k-points) to 17 s (bands at 332 k-points) on 4 vCPUs, summing to 30 s.", "r²SCAN single point with density of states (3 atoms, 12×12×12 k-mesh): 9 s on 4 vCPUs (AMD EPYC).", "r²SCAN+SOC single point with density of states (3 atoms, 12×12×12 k-mesh): 7 s on 16 vCPUs (AMD EPYC).", "r²SCAN+SOC single point with band energies (3 atoms, 12×12×12 k-mesh, bands at 8 k-points): 14 s on 4 vCPUs (AMD EPYC).", "Together these used 8.0 vCPU-minutes."]}}